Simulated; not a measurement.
{"formula": "SrGdAgTe3", "space_group": "Cmcm", "property": "refractive index and optical absorption", "method": {"name": "r²SCAN+rVV10 by independent particles, moved to HSE06's gap, without excitons, local fields, phonons or spin–orbit coupling", "program": "dft", "known_error": "We have no test on magnets, and in our tests on 54 other crystals with direct gaps over 1.2 eV, it missed the refractive index measured below the gap by 3% on average."}, "notes": ["In a magnet one shift for all transitions is crude, and those within an ion's own shell, which colour many such crystals, are missing. If p, d or f levels of Te form a band edge, spin–orbit coupling mixes them, which can brighten a weak or forbidden transition, though not one that parity forbids, and can shrink the spread between polarisations. r²SCAN+rVV10 misplaces the f levels of Gd, so the transitions from or to them are unreliable.", "The onsets share the error of HSE06's gap. In our tests on 80 compounds of Cu or Ag, HSE06 missed the measured gap by 0.35 eV on average, and was usually too narrow.", "The remaining notes are on the crystal's structure and ground state.", "Without spin–orbit coupling, a narrow gap in r²SCAN+rVV10 of a compound of Sb, Te, Hg or Tl can be too wide as well as too narrow.", "With spin–orbit coupling a gap in r²SCAN+rVV10 is usually too narrow, so it needn't be nearer the real one than the gap without.", "r²SCAN+rVV10 can choose the wrong magnetic order, or give one to a crystal that really has none."], "caution": "Some of these results are doubtful; see the notes after them.", "values": {"refractive_index_at_long_wavelengths": 2.87, "electronic_permittivity": 8.24, "refractive_index_at_589_nm": 3.37, "refractive_index_at_589_nm_by_polarisation": {"along a": 3.33, "along b": 3.37, "along c": 3.41}, "birefringence_at_long_wavelengths": 0.025, "birefringence_at_589_nm": 0.076, "abbe_number": null, "onset_of_direct_absorption_at_1_per_μm_eV": 1.77, "onset_above_band_gap_eV": 0.35, "onset_of_direct_absorption_at_10_per_μm_eV": 2.5, "direct_absorption_at_589_nm_per_μm": 2.9, "efficiency_of_an_ideal_solar_cell_0.5_μm_thick_by_direct_absorption_percent": 19.7}, "structure": {"cell": {"a": 4.423, "b": 14.693, "c": 11.404}, "sites": [["Ag", "4c", 0, 0.4725, 0.25], ["Sr", "4c", 0, 0.7595, 0.25], ["Gd", "4a", 0, 0, 0], ["Te", "4c", 0, 0.0896, 0.25], ["Te", "8f", 0, 0.3566, 0.0576]], "relaxed_in": "r²SCAN+rVV10", "starting_structure": "a calculated one from the Alexandria database"}, "ground_state": {"method": "r²SCAN+rVV10", "program": "dft", "energy_above_hull_meV_per_atom": 0, "magnetic_order": "antiferromagnetic", "kind_of_order_is_decided_in_this_method": false}, "notes_on_the_results": {"notes": ["Every transition is moved up by 0.29 eV, which makes the least direct gap 1.67 eV, as in HSE06. The band gap in HSE06 is 1.42 eV, and without phonons nothing is absorbed between the two.", "The transition across r²SCAN+rVV10's least direct gap is weak: its Kane energy 2|p|²/m is 0.09 eV, as a mean over polarisations (0.00 along a, 0.00 along b and 0.26 along c). The first transition at that point whose mean Kane energy is 1 eV or more lies 1.05 eV higher.", "Some polarisation reaches 1 per μm at 1.74 eV, and at 2.05 eV all of them do, a spread of 0.30 eV. By axis, it is first reached at 1.74 eV along a, 1.97 eV along b and 2.05 eV along c.", "Up to 9 eV, the mean ε₂, smoothed by 0.1 eV, has a peak of 12 at 4.4 eV.", "Light of 589 nm lies above the direct gap, so the index there is the real part of a complex one, which we haven't tested and which can change fast with the wavelength. The mean index rises by 0.4073 from 656 to 486 nm, for an Abbe number of 5.8, which doesn't count, since the crystal absorbs at or near those wavelengths.", "Sunlight (AM1.5G) offers 32.0 mA/cm² above the band gap of 1.42 eV, of which a film 500 nm thick on a mirror, with no reflection at its front, absorbs 19.2 by direct transitions. With only the radiative loss of a perfect absorber with that gap, a film's efficiency would be 19.7%.", "Spin–orbit coupling, which is left out, narrows the band gap by an estimated 0.23 eV, and may move the onsets by as much. The absorption at 589 nm could then be much stronger.", "The remaining notes are on the crystal's structure and ground state.", "The magnetic order is undecided, since the lowest states are too close to rank with confidence.", "The gap depends on the order: in r²SCAN+rVV10 and on the same k-points, another state, with a net moment of 7.0 μB per formula unit, has a gap that is 0.29 eV narrower.", "The ground state's band edges weren't searched for again with spin–orbit coupling, so its gap with that may be too wide."]}, "run_times": {"this_property": ["HSE06 single point with band energies (24 atoms, 12 k-points, bands at 6 k-points, spin-polarised): 56 s on 32 vCPUs (AMD EPYC).", "PBEsol+U single point (24 atoms, 4 k-points, spin-polarised): 36 s on 4 vCPUs (Intel Xeon).", "HSE06 single point (24 atoms, 12 k-points, spin-polarised): 67 s on 32 vCPUs (Intel Xeon).", "r²SCAN+rVV10 single point with independent-particle optics (24 atoms, 72 k-points, 387 bands, k·p interpolation between the k-points, spin-polarised): 16 min on 16 vCPUs (Intel Xeon).", "r²SCAN+rVV10 single point with independent-particle optics (24 atoms, 72 k-points, 1 k-point for the optics, 107 empty bands, spin-polarised): 4.3 min on 16 vCPUs (Intel Xeon).", "Together these used 6.7 vCPU-hours."]}}